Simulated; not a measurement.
{"formula": "C4H3KN2O4", "space_group": "C2/c", "property": "band gap under pressure", "method": {"name": "r²SCAN+rVV10, from cells of slightly less and more volume with the shape and atoms relaxed, at 0 K", "program": "dft", "known_error": "In our tests of r²SCAN on nine mostly stiff crystals without moments, the gap's dE/d ln V was on average 1.0 eV from the measured one and its dE/dP 7 meV per GPa, though a soft crystal's error per GPa can be many times that."}, "notes": ["The remaining notes are on the crystal's structure and ground state.", "The gap in r²SCAN+rVV10 is typically 20 to 30% too narrow, by our tests."], "caution": "Some of these results are doubtful; see the notes after them.", "values": {"gap_slope_with_pressure_meV_per_GPa": -26.3, "gap_slope_with_log_volume_eV": 0.41, "least_direct_gap_slope_with_log_volume_eV": 0.61, "hydrostatic_bulk_modulus_GPa": 15.5}, "structure": {"cell": {"a": 8.478, "b": 13.362, "c": 11.127, "beta": 99.66}, "sites": [["K", "8f", 0.1379, 0.0931, 0.4389], ["C", "8f", 0.1326, 0.2793, 0.8717], ["C", "8f", 0.1696, 0.1746, 0.8638], ["C", "8f", 0.1894, 0.3497, 0.1964], ["C", "8f", 0.2175, 0.3646, 0.8423], ["O", "8f", 0.091, 0.1083, 0.904], ["O", "8f", 0.1099, 0.2685, 0.5482], ["O", "8f", 0.13, 0.4467, 0.872], ["O", "8f", 0.1594, 0.1214, 0.1987], ["N", "8f", 0.0009, 0.3172, 0.9155], ["N", "8f", -0.0059, 0.4144, 0.9157], ["H", "8f", 0.0846, 0.3058, 0.1571], ["H", "8f", 0.1631, 0.4293, 0.1885], ["H", "8f", 0.2169, 0.328, 0.2925]], "relaxed_in": "r²SCAN+rVV10", "starting_structure": "a measured one from the Crystallography Open Database"}, "ground_state": {"method": "r²SCAN+rVV10", "program": "dft", "energy_above_hull_meV_per_atom": 446, "band_gap_eV": 3.22, "magnetic_order": "none"}, "notes_on_the_results": {"notes": ["With 2% less and more volume (steps of 0.02 in ln V), and the shape and atoms relaxed, the pressure changes by +0.34 and −0.28 GPa, which is a bulk modulus of 15.5 GPa. Each 1% of volume changes a by 0.05%, b by 0.19% and c by 0.78%, and the angles too.", "The r²SCAN+rVV10 gap changes by −7 meV when squeezed and by +9 meV when stretched, so dE/d ln V is 0.41 eV and dE/dP is −26.3 meV per GPa.", "The least direct gap changes by −11 meV when squeezed and by +14 meV when stretched, so its dE/d ln V is 0.61 eV and its dE/dP is −39.1 meV per GPa.", "A slope of under 1 eV in the volume is within the method's error, so even its sign is unsure."]}, "run_times": {"this_property": ["r²SCAN+rVV10 relaxation in a fixed cell, 9 runs (56 atoms, 75 k-points): from 23 s (1 step) to 1.9 min (10 steps) on 16 vCPUs (AMD EPYC), summing to 8.8 min.", "r²SCAN+rVV10 single point with band energies, 3 runs (56 atoms, 18 k-points, bands at 31 k-points): 11 to 19 s each on 16 vCPUs (AMD EPYC), summing to 46 s.", "Together these used 2.5 vCPU-hours."]}}